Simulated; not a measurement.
{"capacitor": "A film of wurtzite AlN (0001), 6 cation planes thick, at the polar bulk's lattice, between Mo(110) electrodes", "model": "It's a periodic stack at 0 K, which starts as one domain with abrupt, coherent interfaces, though the search may move their outermost anions. One slab of the electrode joins the film's top to the next image's bottom, which shorts the capacitor. The cell's area is 41.6 Å², each plane has 5 of the film's cations, and the electrodes are strained onto it. Unless a change is named, the film starts stoichiometric, in whole bilayers. Polarisation is counted from the flat, layered form's, so it points to the metal-polar face.", "method": "Plane-wave PAW DFT in VASP 6.6.1 at 520 eV, with 4 irreducible k-points, Gaussian smearing of 0.15 eV and no spin. For each face the learned potential PET-MAD proposed structures, from a basin-hopping search of the registry and the outermost atoms' places, at one orientation of the electrode. The whole stack's atoms and its third cell vector were then relaxed in r²SCAN+rVV10, with PET-MAD proposing the steps. Every other method is a single point on that structure. A barrier is the distance from the Fermi level to the film's band edge, extrapolated to its outermost cations along the straight line of the electrostatic potential at its middle's atoms, whose slope is the field. In a polar (001) fluorite that line is fitted with a tail from each face, which falls to 31% a plane, so its field is the one that the middle would have without the faces' distortions. r²SCAN+rVV10's edges are those of a crystal that repeats the film's middle, on a Γ-centred mesh and without spin–orbit coupling. Each other method's edges are those, moved by its difference from r²SCAN+rVV10 in the bulk. r²SCAN+rVV10, PBEsol, LDA and RPBE, whose gaps are too small, are each self-consistent in the whole stack, as is TASK, whose gap is wider. The values with HSE06's edges keep r²SCAN+rVV10's potential and Fermi level in the stack. The polarisation is the Berry phase of the crystal that repeats the middle, and the displacement field adds the electrons' response to the film's field, by PBEsol's optical permittivity. A layer's offset is null where it lacks a fifth or more of the bulk's anions. A contact is a pair within 1.2 times the sum of its covalent radii, and isn't a bond where anions lie between two metals.", "known_errors": "These ideal interfaces miss our marks against measured ones, which are rough, oxidised and full of defects. Our 52 barriers with HSE06's edges are a mean of 0.6 eV (28%) off, counting three that we couldn't calculate as wholly wrong, and their changes between electrodes 0.47 eV (94%), with 71% of signs right. In GaN the Fermi level always came out too near the valence band, by up to 1.2 eV. In our own tests, HSE06 in the whole stack differed from its edges alone by a mean of 0.15 eV, and by up to 0.7 (25%). An electrode twice as thick moved two stacks' barriers by up to 0.07 eV (3%), and Quantum ESPRESSO matched VASP's PBEsol barriers to a mean of 0.01 eV (under 1%). The barriers' changes on switching also miss our mark. Eight are a mean of 0.7 eV (130%) from measured ones, which is worse than guessing no change. SrRuO₃'s screening length on BaTiO₃ is 2.1 and 3.4 times two measured ones. An electrode twice as thick moved two stacks' changes by 0.05 eV (14 and 10%). Faces of nearly the same energy can have very different barriers, and the search can miss a lower one. Between HfO₂, Hf₀.₅Zr₀.₅O₂ and ZrO₂ on one electrode, beyond the usual shift between those films, 30% of the barriers differed by over 0.25 eV (14% of their mean), and the worst by 2.5 eV, which can reverse the change on switching. So such a difference may come from the face that was found, and not from the film or electrode.", "numerical_checks": "The relaxation took 8 DFT points, and left a largest force of 0.012 eV/Å. A single point with spin ended with no moment over 0.05 µB. A finer k-mesh moves PBEsol's barriers by up to 0.056 eV (1.3% of its gap), and the voltage across the film from 0.609 to 0.574 V (by 6%).", "the_film's_bulk": {"lattice": "stress-free", "atoms_in_its_cell": 4, "that_cell's_r²SCAN+rVV10_edges_A": [3.101, 3.101, 4.968], "angles_deg": [90.0, 90.0, 120.0], "gaps_eV": {"r²SCAN+rVV10": 4.93, "PBEsol": 4.22, "LDA": 4.32, "RPBE": 4.34, "TASK": 6.01, "HSE06": 5.67}, "the_polar_phase's_r²SCAN+rVV10_polarisation_across_the_film_uC_per_cm2": 135.2, "its_PBEsol_optical_permittivity": 4.7}, "the_electrodes": {"crystal": "bcc Mo", "face": "Mo(110)", "r²SCAN+rVV10_bulk_a_b_c_A": [3.14, 3.14, 3.14], "principal_strains_to_fit_the_film_percent": [0.8, -1.3], "atomic_planes": 5, "atoms_in_its_first_plane": {"Mo": 6}}, "on_switching": {"about": "The downward state is the upward one inverted. Each polarity has its own lowest interfaces, so these include any change in their bonding or registry, which a real electrode may not follow. The effective screening length is ε₀ times the barrier's change over the displacement field's, and is negative where that bonding outweighs the imperfect screening.", "either_electrode": {"electron_barrier_with_the_polarisation_pointing_away_less_towards_it_eV": {"r²SCAN+rVV10": -0.65, "PBEsol": -0.61, "LDA": -0.59, "RPBE": -0.62, "TASK": -0.68, "the_methods_agree_in_sign": "yes", "PBEsol_on_a_finer_k-mesh": -0.57}, "r²SCAN+rVV10_effective_screening_length_A": -0.02}}, "polarised_upwards": {"outcome": "It stays polar, with 102% of the bulk's polarisation across its middle.", "between_the_outermost_cation_planes_A": 12.48, "barriers_at_the_bottom_and_top_eV": {"HSE06's edges on r²SCAN+rVV10's line-up": {"for_electrons": [2.37, 3.02], "for_holes": [3.32, 2.68]}, "r²SCAN+rVV10": {"for_electrons": [2.28, 2.92], "for_holes": [2.67, 2.03]}, "PBEsol": {"for_electrons": [1.85, 2.45], "for_holes": [2.4, 1.79]}, "LDA": {"for_electrons": [1.95, 2.54], "for_holes": [2.4, 1.8]}, "RPBE": {"for_electrons": [1.92, 2.54], "for_holes": [2.44, 1.82]}, "TASK": {"for_electrons": [3.03, 3.7], "for_holes": [3.01, 2.33]}, "PBEsol_on_a_finer_k-mesh": {"for_electrons": [1.9, 2.48], "for_holes": [2.34, 1.77]}}, "upward_field_in_the_film_MV_per_cm": {"r²SCAN+rVV10": 5.2, "PBEsol": 4.9, "LDA": 4.8, "RPBE": 5.0, "TASK": 5.4}, "r²SCAN+rVV10_in_the_middle": {"upward_polarisation_of_its_structure_at_no_field_uC_per_cm2": 137.3, "upward_displacement_field_uC_per_cm2": 139.5, "strain_across_the_film_percent": 0.2}, "r²SCAN+rVV10_cation_planes_from_the_bottom": {"height_A": [0.0, 2.49, 4.97, 7.46, 9.95, 12.48], "cations'_offset_above_their_layer's_anions_A": [0.61, 0.6, 0.6, 0.6, 0.6, 0.64], "that_offset_in_the_bulk_A": [0.59, 0.59, 0.59, 0.59, 0.59, 0.59], "states_at_the_Fermi_level_per_eV_and_cation": [0.0088, 0.00067, 0.00012, 0.00047, 0.0039, 0.023], "cations'_mean_Bader_charge_e": [2.38, 2.39, 2.39, 2.39, 2.39, 2.14]}, "r²SCAN+rVV10_interfaces": {"bottom": {"outermost_cations_to_the_electrode's_first_plane_A": 2.62, "that_plane's_buckling_A": 0.03, "outermost_non-metals'_heights_beyond_those_cations_A": {"N": [0.48, 0.5, 0.63, 0.68, 0.73]}, "contacts_from_the_film_to_the_electrode": [{"pair": "N–Mo", "per_nm2": 21.6, "shortest_and_mean_A": [2.15, 2.39]}, {"pair": "Al–Mo", "per_nm2": 21.6, "shortest_and_mean_A": [2.73, 2.97]}], "Bader_charge_of_the_electrode's_nearer_half_e_per_nm2": 4.26, "outermost_non-metals'_mean_Bader_charges_e": {"N": -2.16}, "search": "Of 192 structures relaxed on PET-MAD, no other was distinct and low enough to try in DFT."}, "top": {"outermost_cations_to_the_electrode's_first_plane_A": 2.58, "that_plane's_buckling_A": 0.13, "outermost_non-metals'_heights_beyond_those_cations_A": {"N": [-0.68, -0.65, -0.63, -0.63, -0.61]}, "contacts_from_the_film_to_the_electrode": [{"pair": "Al–Mo", "per_nm2": 26.4, "shortest_and_mean_A": [2.75, 3.0]}], "Bader_charge_of_the_electrode's_nearer_half_e_per_nm2": -3.93, "outermost_non-metals'_mean_Bader_charges_e": {"N": -2.39}, "search": "Of 192 structures relaxed on PET-MAD, no other was distinct and low enough to try in DFT."}}, "r²SCAN+rVV10_structure": {"formula": "N30Al30Mo30", "cell_A": [[0.0, 5.371, 0.0], [-7.752, 2.685, 0.0], [3.687, -2.445, 26.483]], "atoms_x_y_z_A": "Mo -6.31 2.31 -4.82; Mo -1.12 1.43 -4.81; Mo -6.28 4.98 -4.80; Mo -3.72 3.18 -4.79; Mo -3.71 5.86 -4.78; Mo -1.14 4.12 -4.77; Mo -2.38 4.95 -2.64; Mo -2.46 2.35 -2.63; Mo -4.96 6.65 -2.63; Mo -5.09 4.03 -2.62; Mo -7.59 5.98 -2.62; Mo -7.62 3.33 -2.60; N -1.49 0.83 -0.73; N -3.00 3.58 -0.68; N -6.16 3.57 -0.63; N -4.61 6.26 -0.50; N -7.67 6.22 -0.48; Al -4.59 2.68 -0.03; Al -1.47 2.65 -0.02; Al -3.05 5.36 0.00; Al -6.14 5.35 0.02; Al -7.68 8.00 0.03; N -4.58 2.68 1.87; N -1.50 2.64 1.87; N -3.02 5.34 1.88; N -7.69 2.67 1.90; N -6.13 5.34 1.92; Al -4.58 6.25 2.47; Al -7.69 6.23 2.48; Al -3.03 3.56 2.49; Al -6.13 3.56 2.50; Al -1.48 0.87 2.50; N -3.03 3.56 4.37; N -4.58 6.24 4.37; N -7.69 6.24 4.37; N -6.13 3.55 4.38; N -1.48 0.87 4.38; Al -6.13 5.35 4.96; Al -4.58 2.66 4.98; Al -7.68 8.03 4.98; Al -1.48 2.66 4.98; Al -3.03 5.35 4.98; N -4.58 2.66 6.86; N -6.13 5.35 6.86; N -7.68 8.03 6.86; N -1.48 2.66 6.86; N -3.03 5.35 6.87; Al -6.13 3.56 7.46; Al -1.48 0.87 7.46; Al -3.03 3.55 7.46; Al -4.59 6.24 7.46; Al -7.68 6.24 7.46; N -1.48 0.87 9.35; N -3.02 3.55 9.35; N -7.68 6.24 9.35; N -6.13 3.56 9.36; N -4.59 6.25 9.36; Al -3.03 5.35 9.93; Al -7.68 8.02 9.95; Al -1.47 2.65 9.95; Al -4.57 2.67 9.96; Al -6.14 5.35 9.97; N -3.05 5.35 11.81; N -7.67 8.01 11.84; N -4.57 2.68 11.85; N -1.47 2.64 11.85; N -6.15 5.36 11.88; Al -1.49 0.82 12.46; Al -4.60 6.26 12.47; Al -6.13 3.56 12.48; Al -2.99 3.58 12.48; Al -7.70 6.24 12.53; Mo -6.45 5.24 14.98; Mo -1.39 4.37 15.06; Mo -3.93 3.42 15.07; Mo -1.32 1.69 15.08; Mo -6.52 2.55 15.08; Mo -3.86 6.10 15.11; Mo -0.02 0.77 17.22; Mo -5.21 7.01 17.23; Mo -0.02 3.45 17.23; Mo -2.60 5.23 17.25; Mo -2.61 2.55 17.26; Mo -5.21 4.34 17.26; Mo -3.91 3.44 19.44; Mo -1.32 4.34 19.46; Mo -6.49 5.23 19.46; Mo -1.32 1.66 19.46; Mo -3.90 6.13 19.48; Mo -6.49 2.55 19.48"}}, "run_times": ["r²SCAN+rVV10 relaxation of the film's bulk crystal in VASP (4 atoms): 126 s on 32 vCPUs (AMD EPYC).", "r²SCAN+rVV10, PBEsol, LDA, RPBE, TASK band edges of the film's bulk crystal in VASP (4 atoms): 22 s on 32 vCPUs (AMD EPYC).", "HSE06 band edges of the film's bulk crystal in VASP (4 atoms): 49 s on 32 vCPUs (AMD EPYC).", "r²SCAN+rVV10 Berry phases and PBEsol optical permittivity of the film's bulk crystal in VASP (4 atoms): 206 s on 32 vCPUs (Intel Xeon).", "r²SCAN+rVV10 relaxation of an electrode's bulk crystal in VASP (2 atoms): 164 s on 16 vCPUs (AMD EPYC).", "search for an interface's structure with the learned potential PET-MAD, 2 runs (70 atoms): 196 to 304 s each on 32 vCPUs (AMD EPYC, Intel Xeon).", "first relaxation of a capacitor with the learned potential PET-MAD (90 atoms): 17 s on 8 vCPUs (Intel Xeon).", "r²SCAN+rVV10 relaxation of a capacitor in VASP, with steps from PET-MAD (90 atoms): 1,968 s on 32 vCPUs (Intel Xeon).", "r²SCAN+rVV10 single point of a capacitor in VASP, with Bader charges by critic2 (90 atoms): 291 s on 32 vCPUs (Intel Xeon).", "PBEsol, LDA, RPBE single points of a capacitor in VASP (90 atoms): 312 s on 32 vCPUs (AMD EPYC).", "PBEsol single point of a capacitor in VASP (90 atoms): 282 s on 32 vCPUs (AMD EPYC).", "r²SCAN+rVV10 single point of a capacitor with spin in VASP (90 atoms): 705 s on 32 vCPUs (AMD EPYC).", "TASK single point of a capacitor in VASP (90 atoms): 233 s on 32 vCPUs (Intel Xeon).", "r²SCAN+rVV10 band edges and Berry phase of a crystal that repeats the film's middle in VASP (4 atoms): 53 s on 32 vCPUs (AMD EPYC)."]}